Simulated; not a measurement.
{"series": "Core levels after adsorption of ethyl compounds, EtX, on dried amorphous SiO₂, with strained, exposed Si and 1.4 free OH per nm²", "what_changes": "the head group X", "about": "These values are gathered from the members' own records, and the series may have further members that aren't given here. A pair of members is compared in the methods that have both. The methods disagree on it if two put it in opposite orders, each by more than any stated margin, and it's otherwise too close to tell if one is within that margin. Signs are counted likewise. A percentage is null where the mean size is within the margin. Agreement between methods doesn't show that they're right.", "quantities": [{"quantity": "O 1s binding energy from the clean face's vacuum level, in eV", "methods_and_checks": ["Plane-wave PAW DFT in VASP 6.6.1, as the difference of total energies with and without a core hole, corrected on a surface for the hole's periodic images. Each functional takes the same structure, which r²SCAN+rVV10 in our DFT code relaxed, mostly from a learned potential's proposal. Each element's binding energies are tied to one measured line, so the functionals' agreement on their size shows little, and it's their changes between members that test them. The runs have a frozen core, and on our test molecules r²SCAN's 2p shifts of Al, Si, P and S were on average 6 to 7% larger than all-electron PySCF's, by up to 0.6 eV, and some metals' were off by as large a share or more. A small shift whose initial- and final-state parts nearly cancel can be off by a larger one. A member with unlike atoms of an element gives the sort that its note names. Unless the quantity names an element, that atom can be of another element from one member to the next, as the one that binds comes first. Outside metals each face has its own zero, its vacuum level, so a change of binding energy between faces includes that of their potentials, and spectra wouldn't show it as it stands. Members can differ in their site and coverage, and their own records have the known errors."], "members": [{"member": "EtOH", "note": "1s of O in EtOH, bonded to H and C, and to Si of the surface; its sort is unchecked against measurements", "r²SCAN": 541.19, "HSE06": 541.21, "PBEsol": 541.16}, {"member": "EtCOOH", "note": "1s of O in EtCOOH, bonded to C, and to Si of the surface; its sort is unchecked against measurements", "r²SCAN": 539.73, "HSE06": 539.74, "PBEsol": 539.71}], "agreement": {"margin": 0.1, "all methods": {"on_each_member's_sign": {"agree": 2, "disagree": 0}, "on_each_pair's_order": {"agree": 1, "disagree": 0}}, "HSE06 against r²SCAN": {"on_each_member's_sign": {"agree": 2, "disagree": 0}, "on_each_pair's_order": {"agree": 1, "disagree": 0}, "mean_difference": 0.015, "mean_absolute_difference_as_percent_of_the_mean_size": 0.0, "mean_absolute_difference_in_changes_between_members_as_percent_of_their_mean_size": 0.7}, "PBEsol against r²SCAN": {"on_each_member's_sign": {"agree": 2, "disagree": 0}, "on_each_pair's_order": {"agree": 1, "disagree": 0}, "mean_difference": -0.025, "mean_absolute_difference_as_percent_of_the_mean_size": 0.0, "mean_absolute_difference_in_changes_between_members_as_percent_of_their_mean_size": 0.7}}}, {"quantity": "shift of the named atom's line from the free molecule's, in eV", "methods_and_checks": ["Plane-wave PAW DFT in VASP 6.6.1, as the difference of total energies with and without a core hole, corrected on a surface for the hole's periodic images. Each functional takes the same structure, which r²SCAN+rVV10 in our DFT code relaxed, mostly from a learned potential's proposal. Each element's binding energies are tied to one measured line, so the functionals' agreement on their size shows little, and it's their changes between members that test them. The runs have a frozen core, and on our test molecules r²SCAN's 2p shifts of Al, Si, P and S were on average 6 to 7% larger than all-electron PySCF's, by up to 0.6 eV, and some metals' were off by as large a share or more. A small shift whose initial- and final-state parts nearly cancel can be off by a larger one. A member with unlike atoms of an element gives the sort that its note names. Unless the quantity names an element, that atom can be of another element from one member to the next, as the one that binds comes first. Outside metals each face has its own zero, its vacuum level, so a change of binding energy between faces includes that of their potentials, and spectra wouldn't show it as it stands. Members can differ in their site and coverage, and their own records have the known errors."], "members": [{"member": "EtOH", "note": "1s of O in EtOH, bonded to H and C, and to Si of the surface; counted from free EtOH's O bonded to H and C; its sort is unchecked against measurements", "r²SCAN": 2.43, "HSE06": 2.45, "PBEsol": 2.33}, {"member": "EtSH", "note": "2p3/2 of S in EtSH, bonded to H and C, and to Si of the surface; counted from free EtSH's S bonded to H and C; its sort is unchecked against measurements", "r²SCAN": 1.73, "HSE06": 1.78, "PBEsol": 1.62}, {"member": "EtCOOH", "note": "1s of O in EtCOOH, bonded to C, and to Si of the surface; counted from free EtCOOH's O bonded to C; its sort is unchecked against measurements", "r²SCAN": 1.67, "HSE06": 1.68, "PBEsol": 1.58}], "agreement": {"margin": 0.1, "all methods": {"on_each_member's_sign": {"agree": 3, "disagree": 0}, "on_each_pair's_order": {"agree": 2, "disagree": 0, "too_close_to_tell": 1}}, "HSE06 against r²SCAN": {"on_each_member's_sign": {"agree": 3, "disagree": 0}, "on_each_pair's_order": {"agree": 2, "disagree": 0, "too_close_to_tell": 1}, "mean_difference": 0.0267, "mean_absolute_difference_as_percent_of_the_mean_size": 1.4, "mean_absolute_difference_in_changes_between_members_as_percent_of_their_mean_size": 5.3}, "PBEsol against r²SCAN": {"on_each_member's_sign": {"agree": 3, "disagree": 0}, "on_each_pair's_order": {"agree": 2, "disagree": 0, "too_close_to_tell": 1}, "mean_difference": -0.1, "mean_absolute_difference_as_percent_of_the_mean_size": 5.1, "mean_absolute_difference_in_changes_between_members_as_percent_of_their_mean_size": 2.6}}}, {"quantity": "C 1s binding energy from the clean face's vacuum level, in eV", "methods_and_checks": ["Plane-wave PAW DFT in VASP 6.6.1, as the difference of total energies with and without a core hole, corrected on a surface for the hole's periodic images. Each functional takes the same structure, which r²SCAN+rVV10 in our DFT code relaxed, mostly from a learned potential's proposal. Each element's binding energies are tied to one measured line, so the functionals' agreement on their size shows little, and it's their changes between members that test them. The runs have a frozen core, and on our test molecules r²SCAN's 2p shifts of Al, Si, P and S were on average 6 to 7% larger than all-electron PySCF's, by up to 0.6 eV, and some metals' were off by as large a share or more. A small shift whose initial- and final-state parts nearly cancel can be off by a larger one. A member with unlike atoms of an element gives the sort that its note names. Unless the quantity names an element, that atom can be of another element from one member to the next, as the one that binds comes first. Outside metals each face has its own zero, its vacuum level, so a change of binding energy between faces includes that of their potentials, and spectra wouldn't show it as it stands. Members can differ in their site and coverage, and their own records have the known errors."], "members": [{"member": "EtOH", "note": "1s of C in EtOH, bonded to 2 H, O and C; its sort is unchecked against measurements", "r²SCAN": 293.6, "HSE06": 293.69, "PBEsol": 293.5}, {"member": "EtSH", "note": "1s of C in EtSH, bonded to 2 H, C and S; its sort is unchecked against measurements", "r²SCAN": 292.34, "HSE06": 292.4, "PBEsol": 292.28}, {"member": "EtCOOH", "note": "1s of C in EtCOOH, bonded to 2 O and C; its own record has a doubt; its sort is unchecked against measurements. Its energy was slow to settle, probably as electrons drifted into a level that the hole pulls down, so every functional's value may include some or all of that transfer.", "HSE06": 296.23, "PBEsol": 295.63}]}, {"quantity": "shift from the substrate's own line, of a surface atom that the species has changed, in eV", "methods_and_checks": ["Plane-wave PAW DFT in VASP 6.6.1, as the difference of total energies with and without a core hole, corrected on a surface for the hole's periodic images. Each functional takes the same structure, which r²SCAN+rVV10 in our DFT code relaxed, mostly from a learned potential's proposal. Each element's binding energies are tied to one measured line, so the functionals' agreement on their size shows little, and it's their changes between members that test them. The runs have a frozen core, and on our test molecules r²SCAN's 2p shifts of Al, Si, P and S were on average 6 to 7% larger than all-electron PySCF's, by up to 0.6 eV, and some metals' were off by as large a share or more. A small shift whose initial- and final-state parts nearly cancel can be off by a larger one. A member with unlike atoms of an element gives the sort that its note names. Unless the quantity names an element, that atom can be of another element from one member to the next, as the one that binds comes first. Outside metals each face has its own zero, its vacuum level, so a change of binding energy between faces includes that of their potentials, and spectra wouldn't show it as it stands. Members can differ in their site and coverage, and their own records have the known errors."], "members": [{"member": "EtOH", "note": "2p3/2 of surface Si bonded to 4 O, and to O of the species; its sort is unchecked against measurements", "r²SCAN": 0.77, "HSE06": 0.81, "PBEsol": 0.73}, {"member": "EtSH", "note": "2p3/2 of surface Si bonded to 4 O, and to S of the species; its sort is unchecked against measurements", "r²SCAN": 0.44, "HSE06": 0.51, "PBEsol": 0.42}, {"member": "EtCOOH", "note": "2p3/2 of surface Si bonded to 4 O, and to O of the species; its sort is unchecked against measurements", "r²SCAN": 0.8, "HSE06": 0.84, "PBEsol": 0.76}], "agreement": {"margin": 0.1, "all methods": {"on_each_member's_sign": {"agree": 3, "disagree": 0}, "on_each_pair's_order": {"agree": 2, "disagree": 0, "too_close_to_tell": 1}}, "HSE06 against r²SCAN": {"on_each_member's_sign": {"agree": 3, "disagree": 0}, "on_each_pair's_order": {"agree": 2, "disagree": 0, "too_close_to_tell": 1}, "mean_difference": 0.05, "mean_absolute_difference_as_percent_of_the_mean_size": 7.5, "mean_absolute_difference_in_changes_between_members_as_percent_of_their_mean_size": 8.3}, "PBEsol against r²SCAN": {"on_each_member's_sign": {"agree": 3, "disagree": 0}, "on_each_pair's_order": {"agree": 2, "disagree": 0, "too_close_to_tell": 1}, "mean_difference": -0.0333, "mean_absolute_difference_as_percent_of_the_mean_size": 5.0, "mean_absolute_difference_in_changes_between_members_as_percent_of_their_mean_size": 5.6}}}]}